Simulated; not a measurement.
{"material": "amorphous SiO₂/largely crystalline HfO₂ with an oxide layer of Ga, at 10.9×10¹⁴ cations/cm²", "family": "thinner and thicker dipole layers between amorphous silica and largely crystalline hafnia", "design": {"dopant": "Ga", "codopant": null, "share": 50, "cations": 12}, "added_cations_1e14_per_cm2": {"Ga": 10.88}, "method": "Learned potentials made this structure. NEP89 quenched the two films, and PET-MAD relaxed them, and then, with every mass set to 25 u, melted the middle of the stack at 5000 K, held it at 3200 K for 4.5 ps, cooled it to 1400 K in 9 ps and then to 100 K, and relaxed it. r²SCAN at 500 eV (PAW, Γ point, dipole correction) then relaxed it for up to 12 steps, towards 0.12 eV/Å. Atoms tagged 0 stayed where the potentials put them, and those tagged 2 moved as one body. The undoped stacks' and crystalline oxides' values were calculated beforehand in the DFT code, with the same PAW files. A threshold shift is the vacuum step of a blank, which is the same stack with a layer of HfO₂, less this stack's. The blank's layer has as many cations as this one. What HSE06 adds to the blank is taken from a blank with eight. No cell was tested for whether bonds still join the silica to the hafnia.", "check_against_measurements": "At this dose the method failed its check. With La, Al and Y, mean shifts from the blank were 0.37 V off, where predicting no shift gives 0.29, though the three came out in the measured order. From the stack with no layer, which wasn't the check's zero, they were 0.20 V off. The measured values were interpolated or scaled from other doses, and the other elements and quantities are unchecked at this one. No measured shift was compared for Ga.", "limits": "There is no silicon channel, gate metal or fixed charge, and the layer was put at the interface by hand. The potentials have no explicit long-range electrostatics. PET-MAD's energies favour large dipoles more than r²SCAN's do, so it probably exaggerates differences between layers. The slab's free faces can set its gap. The melt's height is fixed by an assumed volume for each oxide, which the added thickness mostly repeats.", "note": "This is one small glass. Its step scatters from glass to glass by 0.6 to 1.2 V, depending on the layer, so only the mean of many is a prediction. A state's shares are as the DFT code divides it among the atoms, and another division would give other shares.", "zero_of_the_shifts": "The blank only adds HfO₂ to HfO₂, which should shift nothing, yet its vacuum step lies 0.41 ± 0.05 V from that of the stack with no layer, for an unknown cause. So the zero of these shifts is unsure by about that much, and those from the blank were mostly more negative than the measured ones.", "threshold_shift_of_all_cells_V": {"mean": 0.132, "standard_error": 0.076, "cells": 128, "mean_from_the_stack_with_no_layer": 0.542}, "r2SCAN": {"vacuum_step_hafnia_less_silica_eV": -1.346, "slab_gap_eV": 3.08, "highest_filled_state_shares": {"Si": 0.04, "O": 0.96, "Hf": 0.0, "Ga": 0.0}, "lowest_empty_state_shares": {"Si": 0.02, "O": 0.58, "Hf": 0.08, "Ga": 0.32}, "threshold_shift_V": -0.157, "largest_force_left_eV_per_angstrom": 0.118, "dopants": {"Ga": {"effective_coordination_number": 4.13, "oxygen_bond_angstrom": 1.882, "share_of_its_oxygens_on_Si": 0.21, "share_of_its_oxygens_on_Hf": 0.79}}, "Si_O_Si_bridges": 43, "oxygens_on_one_Si": 10, "O_O_bonds": 0}, "structure_from_the_learned_potentials": {"cell_angstrom": [10.5, 10.5, 30.0], "elements": "Si O O Si O O Si O O O O O O O O O O O Si Si O Si O O O O Si Si O O Si O O Si Si O Si O Si Si O O O O Si Si O O O O O O O Si Si O O O Si Si Si O O Si O O O Si O O O Si O O O O Hf O O O O Hf O O O O Hf O O O O O O Hf O Hf O O Hf O O O O Hf Hf Hf Hf Hf O Hf Hf Hf Hf O Hf Hf Hf O Hf O O O O Hf O Hf O O O O O O O O O O Hf O O Hf O Hf O O O Ga O Ga O O Ga Ga O Ga O O O O Ga Ga O Ga O O Ga O Ga O Ga Ga O O O O", "tags": "001001101000110110010000100110111011001001111000011011011100100101110101111211211112112222121222212212221121211121221122111221112212122211222112111111111111111111111111111111", "positions_angstrom": [[9.808, 4.388, 6.198], [6.827, 3.411, 7.992], [9.377, 6.46, 11.957], [0.954, 9.727, 6.646], [6.502, 7.398, 5.65], [5.573, 10.464, 10.782], [3.006, 4.516, 9.423], [2.878, 5.903, 8.554], [8.478, 7.584, 9.959], [0.759, 0.532, 5.66], [5.803, 4.938, 6.202], [9.678, 7.114, 7.654], [3.632, 10.117, 15.921], [3.914, 1.8, 11.542], [9.866, 4.404, 7.813], [3.568, 8.053, 10.05], [10.395, 8.805, 11.025], [4.779, 7.23, 7.487], [6.358, 0.833, 6.634], [9.436, 10.122, 11.145], [8.28, 4.0, 5.804], [10.03, 7.358, 6.091], [0.396, 3.266, 5.706], [7.738, 0.859, 7.533], [9.642, 4.169, 10.492], [0.888, 8.255, 5.965], [6.811, 3.658, 6.396], [9.908, 7.289, 10.694], [3.202, 9.809, 11.747], [4.859, 0.7, 7.35], [0.091, 4.704, 9.249], [3.391, 4.353, 16.87], [5.893, 4.577, 15.114], [3.263, 0.778, 7.784], [5.748, 4.289, 9.093], [5.211, 5.832, 9.442], [3.914, 7.117, 8.83], [10.159, 9.804, 7.668], [6.742, 3.252, 11.92], [6.037, 6.415, 6.845], [4.265, 3.652, 8.811], [1.459, 2.423, 12.886], [6.384, 3.723, 10.461], [3.128, 4.602, 11.037], [6.665, 0.203, 11.952], [0.844, 1.93, 6.511], [7.196, 6.24, 8.004], [6.655, 10.052, 5.653], [10.175, 5.834, 5.524], [0.608, 0.433, 14.462], [0.313, 6.281, 9.78], [2.39, 1.992, 7.074], [2.119, 7.448, 12.518], [3.976, 0.4, 10.823], [7.415, 8.677, 6.047], [7.997, 9.712, 11.832], [1.498, 3.908, 9.184], [3.285, 0.63, 9.383], [9.21, 0.554, 8.18], [8.287, 7.394, 8.422], [0.218, 1.543, 13.315], [6.299, 2.237, 5.789], [8.869, 8.301, 5.403], [3.348, 8.187, 11.736], [10.222, 1.77, 7.71], [7.904, 4.271, 12.491], [7.256, 1.717, 11.939], [9.993, 3.999, 14.498], [7.6, 8.695, 7.689], [9.079, 0.354, 9.762], [2.43, 9.941, 7.314], [9.334, 4.85, 11.935], [9.714, 0.238, 20.922], [4.008, 8.306, 20.176], [6.37, 5.611, 20.952], [6.271, 9.018, 24.586], [7.572, 2.089, 17.282], [1.829, 2.013, 16.611], [2.773, 9.02, 24.588], [9.641, 5.147, 20.999], [7.256, 7.228, 13.664], [3.211, 3.306, 12.526], [9.48, 1.37, 16.797], [4.518, 6.615, 22.584], [0.722, 2.465, 19.509], [4.225, 0.447, 18.672], [4.516, 2.617, 24.16], [9.769, 6.579, 24.545], [1.019, 9.339, 22.775], [2.769, 3.765, 24.597], [6.27, 3.714, 17.544], [6.267, 1.324, 24.531], [2.883, 0.412, 20.917], [2.77, 10.454, 23.054], [1.012, 1.369, 22.575], [6.271, 10.455, 23.058], [4.515, 1.364, 22.574], [7.998, 5.486, 18.969], [9.771, 10.459, 23.061], [9.771, 9.022, 24.592], [8.948, 3.577, 17.333], [4.52, 9.337, 22.769], [8.02, 1.368, 22.578], [4.521, 7.871, 24.164], [0.387, 8.654, 18.237], [7.964, 0.274, 19.93], [1.017, 2.617, 24.165], [4.423, 6.513, 20.487], [6.264, 3.766, 24.587], [6.408, 4.015, 19.51], [8.947, 5.574, 17.228], [0.789, 5.595, 20.094], [8.022, 7.871, 24.165], [5.016, 2.913, 20.171], [6.268, 5.205, 23.064], [2.768, 5.206, 23.07], [5.002, 5.348, 16.807], [7.682, 2.234, 19.346], [1.02, 7.873, 24.17], [9.768, 1.326, 24.535], [0.378, 4.991, 18.239], [6.053, 1.556, 15.931], [7.418, 8.239, 19.531], [9.77, 5.209, 23.071], [8.023, 6.617, 22.582], [7.59, 8.601, 17.492], [10.349, 7.324, 19.817], [6.21, 0.162, 20.883], [8.02, 4.091, 22.778], [8.024, 9.34, 22.772], [2.713, 5.503, 20.782], [2.77, 6.578, 24.541], [8.212, 9.451, 15.516], [2.765, 1.324, 24.526], [1.019, 4.092, 22.783], [6.273, 6.575, 24.535], [8.259, 6.72, 20.493], [2.939, 4.837, 13.952], [4.515, 4.088, 22.772], [8.018, 2.619, 24.164], [9.767, 3.768, 24.597], [0.338, 2.88, 17.653], [2.533, 8.237, 17.947], [1.016, 6.62, 22.587], [8.82, 4.976, 15.132], [3.077, 9.626, 19.35], [7.12, 6.506, 16.579], [0.964, 0.978, 20.561], [9.153, 9.708, 18.419], [3.99, 6.857, 15.557], [2.003, 0.396, 15.812], [4.62, 1.189, 20.549], [6.987, 0.187, 17.932], [7.192, 5.838, 14.726], [4.565, 7.533, 12.614], [0.646, 4.054, 15.636], [9.46, 7.503, 17.2], [9.576, 2.452, 14.121], [5.353, 2.787, 14.734], [9.775, 10.391, 15.776], [5.079, 5.665, 18.783], [5.157, 0.199, 17.081], [5.475, 3.318, 12.936], [1.263, 10.091, 19.284], [2.501, 3.651, 15.473], [5.556, 8.813, 16.994], [3.357, 6.589, 13.7], [10.111, 0.718, 12.094], [7.196, 8.935, 14.016], [3.75, 8.352, 16.567], [0.779, 9.58, 16.456], [6.159, 10.277, 13.439], [10.447, 4.575, 13.075], [3.574, 2.418, 14.561]]}, "structure_after_r2SCAN": {"cell_angstrom": [10.5, 10.5, 30.0], "elements": "Si O O Si O O Si O O O O O O O O O O O Si Si O Si O O O O Si Si O O Si O O Si Si O Si O Si Si O O O O Si Si O O O O O O O Si Si O O O Si Si Si O O Si O O O Si O O O Si O O O O Hf O O O O Hf O O O O Hf O O O O O O Hf O Hf O O Hf O O O O Hf Hf Hf Hf Hf O Hf Hf Hf Hf O Hf Hf Hf O Hf O O O O Hf O Hf O O O O O O O O O O Hf O O Hf O Hf O O O Ga O Ga O O Ga Ga O Ga O O O O Ga Ga O Ga O O Ga O Ga O Ga Ga O O O O", "tags": "001001101000110110010000100110111011001001111000011011011100100101110101111211211112112222121222212212221121211121221122111221112212122211222112111111111111111111111111111111", "positions_angstrom": [[9.808, 4.388, 6.198], [6.827, 3.411, 7.992], [9.475, 6.494, 11.954], [0.954, 9.727, 6.646], [6.502, 7.398, 5.65], [5.706, 10.484, 10.781], [3.015, 4.52, 9.428], [2.878, 5.903, 8.554], [8.498, 7.585, 9.96], [0.759, 0.532, 5.66], [5.803, 4.938, 6.202], [9.678, 7.114, 7.654], [3.841, 10.2, 15.979], [4.077, 1.849, 11.526], [9.866, 4.404, 7.813], [3.576, 8.049, 10.052], [10.465, 8.827, 10.975], [4.779, 7.23, 7.487], [6.358, 0.833, 6.634], [9.548, 10.168, 11.148], [8.28, 4.0, 5.804], [10.03, 7.358, 6.091], [0.396, 3.266, 5.706], [7.738, 0.859, 7.533], [9.704, 4.185, 10.498], [0.888, 8.255, 5.965], [6.811, 3.658, 6.396], [9.948, 7.314, 10.663], [3.353, 9.847, 11.746], [4.859, 0.7, 7.35], [0.116, 4.714, 9.233], [3.624, 4.396, 16.876], [6.104, 4.632, 15.168], [3.263, 0.778, 7.784], [5.752, 4.286, 9.1], [5.213, 5.831, 9.431], [3.914, 7.117, 8.83], [10.159, 9.804, 7.668], [6.85, 3.298, 11.919], [6.037, 6.415, 6.845], [4.265, 3.652, 8.811], [1.63, 2.472, 12.879], [6.43, 3.78, 10.475], [3.159, 4.62, 11.038], [6.785, 0.246, 11.964], [0.844, 1.93, 6.511], [7.196, 6.24, 8.004], [6.655, 10.052, 5.653], [10.175, 5.834, 5.524], [0.807, 0.494, 14.461], [0.342, 6.298, 9.743], [2.39, 1.992, 7.074], [2.272, 7.532, 12.621], [4.106, 0.44, 10.812], [7.415, 8.677, 6.047], [8.135, 9.77, 11.897], [1.516, 3.909, 9.177], [3.349, 0.641, 9.391], [9.21, 0.554, 8.18], [8.287, 7.394, 8.422], [0.396, 1.583, 13.302], [6.299, 2.237, 5.789], [8.869, 8.301, 5.403], [3.47, 8.222, 11.746], [10.222, 1.77, 7.71], [8.024, 4.296, 12.496], [7.364, 1.762, 11.915], [10.175, 4.052, 14.494], [7.6, 8.695, 7.689], [9.107, 0.375, 9.772], [2.43, 9.941, 7.314], [9.446, 4.883, 11.942], [9.94, 0.316, 20.983], [4.239, 8.372, 20.222], [6.618, 5.698, 21.009], [6.508, 9.122, 24.654], [7.785, 2.163, 17.321], [2.021, 2.085, 16.647], [3.01, 9.125, 24.656], [9.874, 5.25, 21.063], [7.376, 7.323, 13.752], [3.38, 3.353, 12.537], [9.686, 1.456, 16.809], [4.755, 6.719, 22.651], [0.923, 2.502, 19.545], [4.46, 0.518, 18.736], [4.753, 2.722, 24.228], [10.006, 6.683, 24.612], [1.257, 9.444, 22.842], [3.006, 3.87, 24.665], [6.49, 3.793, 17.61], [6.504, 1.429, 24.598], [3.118, 0.496, 20.978], [3.007, 10.559, 23.122], [1.249, 1.474, 22.642], [6.509, 10.56, 23.125], [4.752, 1.469, 22.642], [8.24, 5.569, 19.021], [10.008, 10.564, 23.128], [10.008, 9.127, 24.66], [9.155, 3.658, 17.37], [4.758, 9.442, 22.836], [8.257, 1.473, 22.646], [4.758, 7.976, 24.232], [0.618, 8.734, 18.267], [8.194, 0.332, 19.972], [1.254, 2.722, 24.232], [4.655, 6.589, 20.551], [6.501, 3.87, 24.655], [6.654, 4.088, 19.568], [9.181, 5.647, 17.272], [1.02, 5.671, 20.152], [8.259, 7.976, 24.233], [5.265, 2.994, 20.244], [6.505, 5.31, 23.131], [3.005, 5.311, 23.138], [5.22, 5.407, 16.869], [7.913, 2.296, 19.376], [1.257, 7.978, 24.237], [10.005, 1.431, 24.603], [0.601, 5.054, 18.295], [6.235, 1.646, 15.99], [7.683, 8.342, 19.582], [10.007, 5.313, 23.139], [8.26, 6.722, 22.65], [7.826, 8.68, 17.533], [10.588, 7.392, 19.839], [6.445, 0.254, 20.94], [8.257, 4.196, 22.845], [8.261, 9.444, 22.84], [2.944, 5.596, 20.851], [3.007, 6.683, 24.608], [8.418, 9.536, 15.536], [3.003, 1.428, 24.593], [1.256, 4.197, 22.85], [6.51, 6.68, 24.603], [8.491, 6.8, 20.548], [3.149, 4.896, 13.969], [4.752, 4.193, 22.84], [8.255, 2.724, 24.232], [10.004, 3.873, 24.664], [0.547, 2.949, 17.698], [2.762, 8.321, 17.978], [1.253, 6.724, 22.654], [9.018, 5.035, 15.148], [3.307, 9.698, 19.4], [7.344, 6.571, 16.644], [1.188, 1.037, 20.621], [9.394, 9.805, 18.436], [4.219, 6.926, 15.584], [2.216, 0.482, 15.824], [4.853, 1.273, 20.612], [7.21, 0.253, 17.968], [7.389, 5.915, 14.795], [4.728, 7.548, 12.551], [0.838, 4.114, 15.624], [9.688, 7.579, 17.241], [9.763, 2.501, 14.112], [5.519, 2.86, 14.78], [9.987, 10.471, 15.797], [5.284, 5.724, 18.848], [5.373, 0.274, 17.134], [5.615, 3.372, 12.97], [1.485, 10.136, 19.368], [2.692, 3.718, 15.492], [5.786, 8.885, 17.018], [3.564, 6.654, 13.734], [10.284, 0.753, 12.076], [7.339, 9.034, 14.076], [3.981, 8.429, 16.596], [0.991, 9.684, 16.494], [6.286, 10.353, 13.464], [10.59, 4.625, 13.056], [3.745, 2.459, 14.586]]}, "run_times": ["melt and quench of 2 cells with the learned potential PET-MAD, 64 runs (174 atoms): 2,351 to 6,699 s each on 4 vCPUs (AMD EPYC, Intel Xeon).", "r²SCAN relaxation, 128 runs (174 atoms): 99 to 1,350 s each on 16 vCPUs (AMD EPYC, Intel Xeon).", "HSE06 single point, 4 runs (174 atoms): 418 to 975 s each on 16 vCPUs (AMD EPYC, Intel Xeon)."]}